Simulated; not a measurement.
{"formula": "Sr2CaTaO6", "space_group": "C2/m", "property": "magnetocrystalline anisotropy and orbital moments", "method": {"name": "r²SCAN with spin–orbit coupling, by second variation with a local stand-in for r²SCAN's exchange–correlation kernel in the spins' response", "program": "dft", "known_error": "On 20 ferromagnetic metals in our tests, given their measured structures and orders, it had the measured easy direction for 15 and the anisotropy constant within a factor of two for 10, but another order can reverse its sign."}, "notes": ["These values belong to the calculated collinear order, which may well not be the real one, and another order would have others.", "The finest k-mesh has 2,400 points, with 88 empty bands and a smearing of 0.1 eV.", "An element's sites are numbered as they come in the structure.", "The remaining notes are on the crystal's structure and ground state.", "r²SCAN can give a metal moments that are too large, or that the real one lacks, and can choose the wrong order."], "caution": "The crystal's structure or ground state is in some doubt; see the notes after the results.", "values": {"anisotropy_constant_MJ_per_m3": null}, "structure": {"cell": {"a": 10.104, "b": 5.893, "c": 5.895, "beta": 124.76}, "sites": [["Sr", "4i", 0.2471, 0, 0.7289], ["Ca", "2a", 0, 0, 0], ["Ta", "2d", 0, 0.5, 0.5], ["O", "4i", 0.272, 0, 0.1742], ["O", "8j", 0.0552, 0.2646, 0.326]], "relaxed_in": "r²SCAN", "starting_structure": "a calculated one from the Alexandria database"}, "ground_state": {"method": "r²SCAN", "program": "dft", "energy_above_hull_meV_per_atom": 102, "magnetic_order": "ferromagnetic"}, "notes_on_the_results": {"notes": ["None of the figures below is given as a value, since it is an oxide or a halide that comes out as a metal, which is often false and then spoils the anisotropy.", "Spin–orbit coupling is added to the collinear state by second variation. In r²SCAN the spin moments within atomic spheres are O1 0.21, O2 0.14 μB. The net spin moment gives μ₀M = 0.08 T.", "The easiest direction comes out as c. Spins along b cost 0.0035 meV per magnetic atom more, and along [1 0 0.99], the hardest, 0.0051. The barrier between the first two is K = 0.0231 MJ/m³, to within about 0.0117 from the k-points and their smearing.", "Orbital moments within atomic spheres, in second variation, with the spins along c and then along b, and positive where parallel to the atom's spin: Ta −0.003 and −0.003; O1 0.003 and 0.002; O2 0.003 and 0.003 μB.", "The remaining notes are on the crystal's structure and ground state.", "The crystal's carriers and moments are those of holes in its anions' p bands. A functional without exact exchange spreads such holes too far, and so can a hybrid on the same symmetric structure. A real crystal would probably trap them, on single anions or in bonds between two, and not be a magnetic metal."]}, "run_times": {"this_property": ["r²SCAN single point with force-theorem magnetic anisotropy, 2 runs (10 atoms, 300 k-points, spin-polarised): 57 s and 95 s (2,400-point k-mesh for the non-self-consistent bands) on 16 vCPUs.", "pymatgen, Ewald sums of magnetic dipoles: 1 s on 4 vCPUs (AMD EPYC).", "Together these used 41 vCPU-minutes."]}}